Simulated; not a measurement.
{"formula": "MgHfMoO6", "space_group": "P4_2nm", "property": "large polarons", "method": {"name": "r²SCAN, by Fröhlich's model and Feynman's solution of it, from the band masses, the Born charges and the vibrations at Γ", "program": "dft", "known_error": "In our tests on six simple semiconductors and halides, the electrons' coupling lay within 20% of the value that follows from measurements in five (listed by Devreese, arXiv:cond-mat/0004497) and was half of it in CuCl (whose measured phonon we took from memory), and holes, edges of d or f bands and compounds of Pb, Bi or Po weren't tested."}, "notes": ["Spin–orbit coupling is left out. Where an edge is made of the levels of Hf, other than s levels, it can change that carrier's mass severalfold, and the other values change with the mass.", "Masses are in electron masses, at the polar phonons' energy from each band edge, and α is the Fröhlich coupling. The model leaves out short-range forces, which can trap a carrier whatever its α.", "Here k is in the reciprocal vectors of the cell that is given.", "The remaining notes are on the crystal's structure and ground state.", "The gap in r²SCAN is typically 20 to 30% too narrow, by our tests."], "caution": "Some of these results are doubtful; see the notes after them.", "structure": {"cell": {"a": 4.736, "c": 9.207}, "sites": [["Mg", "2a", 0, 0, 0], ["Hf", "2a", 0, 0, 0.3319], ["Mo", "2a", 0, 0, 0.6672], ["O", "4c", 0.1904, 0.1904, 0.5139], ["O", "4c", 0.1921, 0.1921, 0.8217], ["O", "4c", 0.2119, 0.2119, 0.1702]], "relaxed_in": "r²SCAN", "starting_structure": "a calculated one from the Alexandria database"}, "values": {"electron_frohlich_coupling": null, "electron_polaron_binding_meV": null, "electron_polaron_mass_m_e": null, "hole_frohlich_coupling": null, "hole_polaron_binding_meV": null, "hole_polaron_mass_m_e": null, "mean_longitudinal_polar_phonon_meV": null}, "ground_state": {"method": "r²SCAN", "program": "dft", "energy_above_hull_meV_per_atom": 98, "magnetic_order": "none"}, "notes_on_the_results": {"notes": ["A polar vibration is so soft that the coupling depends on small errors in the forces. The lowest polar one lies at 7i cm⁻¹, and its kinetic energy is 70% Hf and 28% Mo. Adding (2.5 meV)² to the square of each vibration's energy changes the coupling by more than our limit of 8%.", "ε∞ is 5.37 and ε₀ is too large to be sure of, and 1/ε∞ − 1/ε₀, as a mean over directions, is 0.180. The longitudinal polar modes that screen most lie between 1 and 99 meV. One mean stands for them only roughly. Of all this, only ε∞ counts as a value.", "Electrons, at Γ: the conductivity mass is 2.6, and α uses ⟨√m⟩² = 4.3. Summed over the polar modes, α is 10.24, and with a mean phonon of 36 meV the length √(ħ/2mω) is 5.0 Å. The polaron is bound by 497 meV, and its mass is 940. With the band's anisotropy, the coupling is taken to add to the polaron's mass as α = 12.59 would in a round band. By direction and band, the masses run from about 1.4 to 15 or more, so one mass stands for them only roughly. The polaron's binding and mass are unsure, since so strongly coupled a carrier may well trap itself and hop, which a large polaron's model doesn't describe. Another valley at a point near k = (0.36, 0.36, 0.5), 0.08 eV further from the gap, is left out. None of these numbers for the electrons counts as a value, since they rest on that soft vibration.", "Holes, at Γ: the conductivity mass is 2.1, and α uses ⟨√m⟩² = 2.1. Summed over the polar modes, α is 6.39, and with a mean phonon of 40 meV the length √(ħ/2mω) is 6.7 Å. The polaron is bound by 289 meV, and its mass is 23. The polaron's binding and mass are unsure, since so strongly coupled a carrier may well trap itself and hop, which a large polaron's model doesn't describe. None of these numbers for the holes counts as a value, since they rest on that soft vibration.", "The lowest vibration at Γ, at 7i cm⁻¹, is too near zero to tell whether the crystal would distort."]}, "run_times": {"this_property": ["r²SCAN DFPT Γ-point phonons, permittivity and Born charges with their ground state (18 atoms, 64 k-points, further k-points of its own for the field's response): 77 s on 16 vCPUs (Intel Xeon).", "r²SCAN DFPT Γ-point phonons with their ground state (18 atoms, 294 k-points): 3.0 min on 16 vCPUs (AMD EPYC).", "r²SCAN single point with band energies, 4 runs (18 atoms, 75 k-points): from 19 s (bands at 10 k-points) to 44 s (bands at 49 k-points) on 4 vCPUs (Intel Xeon), summing to 1.9 min.", "Together these used 76 vCPU-minutes."]}}